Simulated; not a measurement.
{"formula": "CuInHfSe3", "space_group": "P2_1/m", "property": "relaxed structure and formation energy", "method": {"name": "r²SCAN", "program": "dft", "known_error": "On compounds other than oxides and halides in our tests, it missed measured formation enthalpies by 0.06 eV per atom and volumes by 1.6% on average. Its competing phases and elements may have used any of our builds. Put on one zero, their energies agreed within 0.13 meV per atom in nine of ten, but about one magnetic run in fifty ended in another state."}, "notes": ["The values with spin–orbit coupling rest on a further run, with no atom moved. All the others leave it out.", "The hull is built from a list of measured and predicted phases of these elements, in the same method. Most of those were relaxed by a learned potential and then loosely by DFT, which in a few left the potential's cell as it was.", "In our tests the cohesive energies of 22 transition metals missed by 0.4 eV per atom on average, and a compound carries its elements' errors in proportion.", "A label such as Se1 counts that element's sites, in the structure's order.", "Our list of phases has no other structure of this formula, so none was compared.", "r²SCAN puts Cu's and Ag's filled d levels too high, so such a compound's gap is typically 0.6 to 1.1 eV too narrow, and can close."], "caution": "Some of these results are doubtful; see the notes after them.", "structure": {"cell": {"a": 8.098, "b": 3.833, "c": 10.171, "beta": 112.44}, "sites": [["Cu", "2e", 0.0773, 0.25, 0.1001], ["In", "2e", 0.275, 0.25, 0.8062], ["Hf", "2e", 0.6954, 0.25, 0.6666], ["Se", "2e", 0.0784, 0.25, 0.3389], ["Se", "2e", 0.5577, 0.25, 0.3738], ["Se", "2e", 0.7537, 0.25, 0.9375]], "relaxed_in": "r²SCAN", "before_relaxation": {"source": "a calculated one from the Open Quantum Materials Database", "space_group": "P2_1/m", "cell": {"a": 8.144, "b": 3.851, "c": 10.1, "beta": 111.89}, "sites": [["Cu", "2e", 0.0777, 0.25, 0.103], ["In", "2e", 0.2736, 0.25, 0.802], ["Hf", "2e", 0.6982, 0.25, 0.6662], ["Se", "2e", 0.0792, 0.25, 0.3459], ["Se", "2e", 0.5531, 0.25, 0.3714], ["Se", "2e", 0.7537, 0.25, 0.9394]]}}, "values": {"formation_energy_eV_per_atom": -0.924, "energy_above_hull_meV_per_atom": 80, "cohesive_energy_eV_per_atom": 4.3, "band_gap_eV": 0.68, "gap_is_direct": false, "least_direct_gap_eV": 0.74, "density_g_per_cm3": 6.76, "volume_Å3_per_atom": 24.32, "magnetic_order": "none", "formation_energy_with_spin_orbit_eV_per_atom": -0.92, "band_gap_with_spin_orbit_eV": 0.64, "least_direct_gap_with_spin_orbit_eV": 0.73, "dimensions_of_bonding": 3, "is_polar": false, "nearest_neighbours_Å": {"Cu–Se": 2.43, "Hf–Se": 2.61, "In–Se": 3.28}, "neighbours": {"Cu": "4 Se (1 at 2.43, 2 at 2.47 and 1 at 2.51 Å), 2 Cu at 2.73 Å and 2 Hf at 3.06 Å [CuSe₄ tetrahedron, angles 102 to 114°]", "In": "7 Se at 3.28 to 3.59 Å", "Hf": "6 Se at 2.61 to 2.75 Å and 2 Cu at 3.06 Å [HfSe₆ octahedron, angles 82 to 100°]", "Se1": "1 Cu at 2.43 Å, 2 Hf at 2.67 Å and 2 In at 3.29 Å", "Se2": "3 Hf (2 at 2.72 and 1 at 2.75 Å) and 2 In at 3.28 Å", "Se3": "3 Cu (2 at 2.47 and 1 at 2.51 Å), 1 Hf at 2.61 Å and 3 In (2 at 3.31 and 1 at 3.59 Å)"}, "shortest_distances_of_other_pairs_Å": {"In–In": 3.83, "Hf–Hf": 3.83, "Cu–In": 3.85}, "lowest_mixture_of_other_formulas": [{"formula": "HfSe2", "space_group": "P-3m1", "share_of_atoms": 0.5, "formation_energy_eV_per_atom": -1.554, "structure_is_from": "the Materials Project"}, {"formula": "InSe", "space_group": "P6_3/mmc", "share_of_atoms": 0.333, "formation_energy_eV_per_atom": -0.682, "structure_is_from": "the Materials Project"}, {"formula": "Cu", "share_of_atoms": 0.167}], "energy_above_that_mixture_meV_per_atom": 80}, "notes_on_the_results": {"notes": ["DFT reaches this structure both by itself and after a learned potential has taken the relaxation's first steps. No distortion of lower symmetry was looked for, except any that an order of spins or orbitals brings, so the crystal may be unstable against one.", "With a gap as narrow as this crystal's, r²SCAN can put the wrong valley lowest, as it does in Ge.", "Through its 4 Se, Cu shares edges with 2 Cu, 3 In and 2 Hf, and corners with 2 Cu (Cu–Se–Cu 102°), 5 In and 1 Hf. Through its 7 Se, In shares faces with 2 In and 1 Hf, edges with 3 Cu, 2 In and 1 Hf, and corners with 5 Cu and 8 Hf. Through its 6 Se, Hf shares a face with 1 In, edges with 2 Cu, 1 In and 4 Hf, and corners with 1 Cu and 8 In.", "The formation energy is relative to fcc Cu, tetragonal In, hcp Hf and trigonal Se.", "No moments survive from a start with parallel spins.", "The band gap is indirect, from Γ to a point near k = (0.11, 0, 0.2). At their nearest, the two edges' k-points lie 0.19 Å⁻¹ apart. The least direct gap lies at a point near k = (0.06, 0, 0.11). Here k is in the reciprocal axes of the conventional cell."]}, "run_times": {"relaxation_and_ground_state": ["The learned potential PET-MAD, first guess at the structure, which DFT may not use (12 atoms): 11 s on 4 vCPUs (AMD EPYC).", "r²SCAN single point, 5 runs (12 atoms): from 14 s (48 k-points) to 41 s (144 k-points) on 4 vCPUs (AMD EPYC), summing to 2.1 min.", "r²SCAN relaxation, 2 runs (12 atoms): 12 s (140 k-points, 2 steps) and 19 s (60 k-points, 11 steps) on 16 vCPUs (AMD EPYC).", "r²SCAN relaxation (12 atoms, 36 k-points, 5 steps): 27 s on 4 vCPUs (AMD EPYC).", "r²SCAN single point with band energies (12 atoms, 72 k-points, bands at 149 k-points): 20 s on 16 vCPUs (AMD EPYC).", "r²SCAN single point with band energies, 2 runs (12 atoms, 72 k-points): 21 s (bands at 11 k-points) and 29 s (bands at 34 k-points) on 4 vCPUs (AMD EPYC).", "r²SCAN+SOC single point with band energies (12 atoms, 48 k-points, bands at 16 k-points): 19 s on 16 vCPUs (AMD EPYC).", "Together these used 33 vCPU-minutes."]}}